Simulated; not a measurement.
{"material": "amorphous Ge₄₆Te₂₈Se₂₆", "family": "selector and phase-change alloys", "design": {"base": "Ge", "second": "Se", "second_percent": 26, "third": "Te", "third_percent": 28, "fourth": null, "fourth_percent": 0}, "nominal_atomic_percent": {"Ge": 46.0, "Se": 26.0, "Te": 28.0}, "method": "One cell of this glass, which learned potentials quenched from the melt and DFT then relaxed. One cell's values scatter about the glass's. The melts were cooled under a load, which was chosen to bring six trial glasses near their measured densities. So fast a quench leaves more disorder than a real glass has, and the composition may really crystallise or unmix. VASP then calculated the cells in r²SCAN+rVV10 at one k-point, without spin. A cell counts as relaxed if no force is over 0.15 eV/Å. A learned potential proposes how the ions follow a strain or a field, and directions in which it slides are pinned. That can leave one cell's modulus a fifth too high. The moduli are Voigt's averages, an upper bound. Neighbours are counted within 0.4 Å of the sum of their covalent radii but not across four-membered rings, and their means are over the atoms. The mean bond length averages each kind of bond's median. The formation energy is from the elements' crystals and molecules, whose runs had their own cutoff and k-meshes, with no correction. The electrons' responses are plain r²SCAN's. The spectrum is of independent electrons on a finer mesh, with the empty bands raised by HSE06's shift. Tauc's line is fitted where α is 100,000 to 400,000 per cm. The index is at 1550 nm, from that spectrum alone. The index leaves out the defects' absorption, below the Tauc gap or under 0.25 eV in r²SCAN. A nearly gapless cell's index can be a fifth from the others'.", "check_against_measurements": {"summary": "Against measurements on chalcogenide films and glasses, this method's mean error, and its root-mean-square error in a change, were: density 3% low and 4% (32 cases, and 1 with no value); Young's modulus 14% low and 20% (32 cases); index 7% high and 11% (18 cases); dielectric constant κ 4% high and 24% (8 cases, and 2 with no value); Tauc gap 22% low and 29% (27 cases). Over amorphous materials of all sorts, they were 1% high and 2% for 50 bond lengths, and 1% high and 13% for 53 coordination numbers. Between like materials the Tauc gap did no better than predicting no change. There were too few cases to judge dielectric constant κ. No formation energy or thermal conductivity was compared.", "properties": {"density": {"bar": "met", "least_change_taken_as_resolved": "10%"}, "Young's modulus": {"bar": "missed, with an error in a change of 20%, against a bar of 13% and 44% for predicting no change", "least_change_taken_as_resolved": "22%"}, "refractive index": {"bar": "missed, with an error in a change of 11%, against a bar of 3.5% and 22% for predicting no change", "least_change_taken_as_resolved": "13%"}, "mean bond length": {"bar": "missed, with an error in a change of 2.7% among films, against a bar of 2% and 22% for predicting no change", "least_change_taken_as_resolved": "4%"}, "mean coordination number": {"bar": "missed, with an error in a change of 13% (15% among films), against a bar of 10% and 69% for predicting no change", "least_change_taken_as_resolved": "17%"}}, "failed": {"Tauc gap, between like materials": "an error in a change of 29%, against a bar of 9% and 24% for predicting no change"}}, "atoms_in_the_cell": {"Ge": 46, "Se": 26, "Te": 28}, "density_g_per_cm3": 5.118, "youngs_modulus_gpa": 30.476, "mean_coordination": 2.92, "mean_bond_length_angstrom": 2.61, "formation_energy_ev_per_atom": -0.035, "static_dielectric_constant": 25.232, "refractive_index": 4.196, "tauc_gap_ev": 0.558, "bulk_modulus_gpa": 21.965, "shear_modulus_gpa": 12.01, "electronic_dielectric_constant": 14.231, "hse06_gap_between_levels_at_gamma_ev": 0.782, "failures": [], "structure_from_the_learned_potential": {"cubic_cell_side_angstrom": 14.231, "positions_angstrom": {"Ge": [[5.65, 14.029, 11.553], [3.047, 8.638, 5.44], [4.308, 1.562, 3.278], [13.193, 12.439, 5.241], [1.513, 12.047, 2.647], [9.533, 9.316, 5.474], [7.565, 3.082, 5.6], [4.809, 4.787, 10.586], [6.953, 14.06, 8.034], [3.337, 5.878, 12.351], [9.462, 2.219, 7.119], [4.612, 5.326, 7.133], [5.605, 1.879, 12.746], [10.717, 7.637, 0.087], [12.816, 10.096, 10.129], [3.58, 4.601, 5.071], [5.853, 12.323, 0.476], [9.828, 13.627, 4.113], [10.887, 12.991, 8.537], [14.096, 4.344, 10.169], [9.581, 3.865, 2.019], [10.738, 6.317, 7.582], [3.852, 8.208, 9.202], [2.496, 8.833, 0.619], [7.277, 10.114, 4.395], [7.184, 8.955, 0.992], [11.157, 3.896, 7.95], [5.71, 1.985, 1.041], [12.456, 2.163, 4.512], [11.475, 3.673, 0.457], [2.896, 1.671, 7.598], [13.681, 0.939, 1.369], [0.613, 2.466, 8.593], [6.551, 10.117, 11.668], [12.506, 6.307, 3.898], [10.22, 10.937, 13.349], [13.178, 9.677, 1.619], [8.135, 8.03, 8.812], [0.657, 6.645, 7.29], [3.549, 9.504, 3.107], [0.393, 12.847, 8.751], [6.734, 11.588, 7.911], [9.822, 0.258, 0.489], [6.31, 4.371, 0.438], [14.087, 7.102, 12.632], [2.505, 0.989, 13.585]], "Se": [[10.973, 1.874, 13.273], [3.4, 2.344, 11.806], [5.248, 3.891, 3.557], [13.749, 6.612, 9.559], [0.165, 0.578, 13.356], [0.957, 0.11, 3.06], [11.047, 0.65, 6.031], [11.532, 5.611, 13.261], [12.234, 9.375, 13.433], [0.388, 10.621, 4.183], [12.919, 11.431, 7.705], [3.876, 11.955, 3.035], [11.731, 13.921, 2.009], [2.861, 5.448, 8.708], [11.024, 11.507, 4.474], [12.365, 7.463, 6.169], [8.07, 5.634, 1.537], [8.847, 0.885, 9.102], [10.318, 7.317, 9.678], [13.528, 3.33, 1.697], [5.789, 8.482, 3.285], [5.66, 11.297, 5.796], [3.088, 2.489, 1.152], [5.086, 0.485, 9.344], [8.494, 1.781, 2.05], [5.277, 10.006, 13.902]], "Te": [[2.112, 2.501, 5.129], [8.081, 11.367, 2.152], [11.401, 12.185, 11.177], [4.805, 10.915, 9.608], [6.437, 3.761, 7.989], [6.108, 7.144, 10.64], [10.62, 4.262, 4.399], [9.168, 10.644, 7.935], [1.028, 11.187, 10.629], [7.654, 12.64, 12.381], [0.285, 7.295, 1.189], [8.837, 8.651, 12.706], [2.022, 6.473, 4.264], [13.438, 3.681, 6.652], [0.932, 4.562, 12.624], [1.042, 11.18, 0.255], [10.689, 8.026, 2.718], [7.149, 3.877, 12.168], [1.581, 9.252, 7.495], [3.592, 12.945, 12.778], [4.35, 6.128, 0.523], [6.775, 0.5, 5.537], [2.4, 8.306, 11.953], [8.459, 6.751, 6.379], [13.272, 0.66, 9.69], [2.102, 13.401, 6.912], [5.251, 7.852, 6.752], [11.578, 3.57, 10.466]]}}, "structure_relaxed_by_dft": {"cubic_cell_side_angstrom": 14.276, "positions_angstrom": {"Ge": [[5.644, 14.127, 11.64], [3.043, 8.727, 5.478], [4.264, 1.556, 3.465], [13.285, 12.513, 5.217], [1.523, 12.124, 2.591], [9.583, 9.335, 5.488], [7.567, 3.076, 5.606], [4.817, 4.753, 10.568], [6.903, 14.136, 8.077], [3.404, 5.937, 12.39], [9.457, 2.186, 7.131], [4.645, 5.373, 7.203], [5.62, 1.943, 12.843], [10.632, 7.597, 0.182], [13.009, 10.198, 10.108], [3.625, 4.692, 5.1], [6.0, 12.352, 0.437], [9.913, 13.56, 4.078], [10.976, 13.138, 8.58], [14.119, 4.3, 10.258], [9.627, 3.814, 2.091], [10.819, 6.323, 7.593], [3.785, 8.252, 9.194], [2.4, 8.918, 0.57], [7.346, 10.056, 4.341], [6.997, 8.749, 0.854], [11.161, 3.877, 8.001], [5.631, 2.085, 1.093], [12.486, 2.072, 4.585], [11.481, 3.641, 0.494], [2.903, 1.746, 7.675], [13.725, 0.93, 1.42], [0.589, 2.466, 8.645], [6.544, 10.079, 11.651], [12.573, 6.248, 3.905], [10.132, 10.905, 13.322], [13.119, 9.739, 1.648], [8.214, 8.148, 8.826], [0.651, 6.56, 7.266], [3.512, 9.554, 3.09], [0.436, 12.951, 8.711], [6.77, 11.659, 7.882], [9.817, 0.215, 0.532], [6.393, 4.428, 0.449], [14.078, 7.146, 12.638], [2.529, 1.09, 13.679]], "Se": [[11.023, 1.813, 13.367], [3.388, 2.429, 11.869], [5.32, 3.849, 3.659], [13.782, 6.522, 9.533], [0.196, 0.615, 13.451], [1.026, 0.151, 3.071], [11.032, 0.563, 6.068], [11.549, 5.597, 13.366], [12.148, 9.361, 13.541], [0.471, 10.702, 4.186], [12.984, 11.54, 7.686], [3.894, 12.005, 2.893], [11.83, 13.848, 1.976], [2.893, 5.397, 8.81], [11.14, 11.49, 4.468], [12.502, 7.438, 6.182], [8.135, 5.612, 1.668], [8.83, 0.881, 9.134], [10.412, 7.389, 9.648], [13.521, 3.307, 1.782], [5.742, 8.483, 3.297], [5.805, 11.346, 5.717], [3.109, 2.569, 1.238], [5.072, 0.592, 9.428], [8.564, 1.731, 2.139], [5.224, 10.069, 13.828]], "Te": [[2.127, 2.586, 5.174], [8.185, 11.155, 2.019], [11.451, 12.172, 11.223], [4.791, 10.923, 9.543], [6.593, 3.901, 8.035], [6.035, 7.147, 10.562], [10.679, 4.214, 4.474], [9.236, 10.789, 7.877], [1.144, 11.406, 10.63], [7.682, 12.643, 12.278], [0.207, 7.365, 1.191], [8.765, 8.578, 12.709], [2.197, 6.574, 4.119], [13.447, 3.647, 6.685], [0.885, 4.603, 12.715], [0.888, 11.233, 0.232], [10.728, 8.015, 2.855], [7.263, 3.856, 12.254], [1.457, 9.169, 7.529], [3.595, 13.054, 12.949], [4.644, 6.385, 0.465], [6.665, 0.545, 5.568], [2.321, 8.327, 11.98], [8.547, 6.822, 6.38], [13.292, 0.64, 9.731], [2.152, 13.507, 6.877], [5.236, 7.904, 6.838], [11.568, 3.545, 10.533]]}}, "run_times": ["melt and quench on a learned NEP in LAMMPS, and an anneal on PET-MAD-S 1.6, 6 runs (100 atoms): 1,208 to 1,600 s each on 4 vCPUs (AMD EPYC).", "r²SCAN+rVV10 relaxation in VASP, 6 runs (100 atoms): 541 to 1,213 s each on 16 vCPUs (AMD EPYC, Intel Xeon).", "r²SCAN response to a field in VASP, 4 runs (100 atoms): 2,054 to 5,029 s each on 16 vCPUs (AMD EPYC).", "r²SCAN+rVV10 force constants in VASP, 3 runs (100 atoms): 415 to 838 s each on 16 vCPUs (AMD EPYC, Intel Xeon).", "r²SCAN+rVV10 elastic constants in VASP, 6 runs (100 atoms): 673 to 1,305 s each on 16 vCPUs (AMD EPYC).", "HSE06 levels in VASP, 4 runs (100 atoms): 154 to 207 s each on 16 vCPUs (AMD EPYC).", "r²SCAN optical spectrum in VASP, 4 runs (100 atoms): 605 to 779 s each on 16 vCPUs (AMD EPYC)."]}